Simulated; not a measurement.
{"series": "Guests making the same hops into vacancies of amorphous W₂C, in which only the guest changes", "guest": "Cu", "host": "amorphous W₂C", "what": "One Cu atom on a site of W, hopping into a vacancy of that site's element beside it. A real glass needn't diffuse by vacancies, which can close up, above all when it's warm.", "method": "Plane-wave PAW DFT in our DFT code, in neutral cells at the host's own lattice, with a Gaussian smearing of 0.1 eV and no vibrational terms. r²SCAN relaxed the atoms to about 0.025 eV/Å, and ran climbing-image elastic bands to 0.06, at the one k-point (¼, ¼, ¼) and without the program's default test that a top has only one unstable direction. Its energies are single points with a search for lower electronic states, on a shifted 2×2×2 mesh, with a smooth cutoff centred on 510 eV, and are extrapolated to no smearing. PBEsol and RPBE have the same structures, scaled to the host's volume in that functional, with no relaxation or search of their own, so a very low barrier can come out negative. They start from r²SCAN's state, or for a foreign guest from V to Ni afresh, with a moment on it.", "search": "The learned potential PET-MAD-S 1.6 tried 24 random vacancies, each with up to three of its nearest like atoms. 24 stayed open at both ends of a hop with a barrier, and each took its easiest such hop. r²SCAN ran 12 of them for the host's own atom, and these are among those that it confirmed. So they aren't a fair sample of all its sites, and probably favour that atom over a guest. A guest starts from that atom's band. The potential also relaxed three bowed paths for it, and r²SCAN ran the lowest that went another way, if that was about as low. Other neighbours' hops, and the vacancy's way back round the guest, weren't tried.", "definitions": "The substitution energy is that of exchanging a host atom for the guest, with both elements as reservoirs. It and the binding count from any lower state to which the host relaxed once its atom was put back (host_settled_by_eV). A vacancy's formation energy is against its own element too. The binding is positive where the guest makes the vacancy cheaper to form. The barrier is the path's top over its start. The activation over the host's own atom is the guest's barrier, less that atom's on the same hop and less the binding. An element's reference is its crystal, relaxed in each functional: face-centred cubic Cu; body-centred cubic W. A rate is (kT/h) exp(−barrier/kT), with that prefactor assumed, for a guest that is already at the start. It ignores the hop back, and so is no rate of diffusion. Neighbours lie within 0.45 Å of the sum of the two covalent radii. Charges and volumes are Bader's, and are null where the program warned of unstable basins at or beside the guest, and for Be, whose charges proved erratic. Moments are Hirshfeld's, and in a host that is otherwise no magnet a small one on the cell alone may be an artefact. atoms_near lists those within 3.6 Å of the guest, by their x, y and z from it in Å. band is at the one k-point, and gives each image's distance of the guest from its start in Å, and its energy in eV. Of the other bands, an unfinished one was usually stopped as too high, so its top is no saddle, and one to no well ends under 0.05 eV below its top. band's_warnings are the program's own codes. estimated_change_at_a_relaxed_volume_eV comes from the pressures and the bulk modulus, and isn't included in any value.", "lab_check": "This sort of host hasn't been checked. In metallic glasses, changes between guests in the main method's mean activation over the host's own atom missed those in measured activation energies of diffusion by 105% of their size.", "known_errors": "Sites differ, and one guest's barriers in one host scatter by a median 60% of their mean. A missed path leaves a barrier too high. Twice as many bowed paths from another seed moved 48 barriers by a mean of 0.000 eV (0.0% of their mean size). Going from the one k-point to the mesh moved 1309 barriers of voids and vacancies by a mean of 0.05 eV (5% of their mean size), and a 3×3×3 mesh then moved 16 voids' barriers by a mean of 0.02 eV (1% of their mean size). VASP's r²SCAN, on the same structures, differed from 23 barriers by a mean of 0.005 eV (0.5% of their mean size). The test of a top's order left 13 voids' barriers unchanged, 12 of them in metallic glasses. Three more, in trial cells of nitrides, gave no comparison, as the repeat found a lower start. No larger cell was tried.", "the_host": {"cells": "3 periodic cells with no surface, chosen from four or five for a low energy and no strong Bragg peak, though so small a cell can be partly ordered or demixed. Learned potentials quenched them from the melt (NEP89, under 1 GPa, at about 200 and 800 K/ps). The learned PET-MAD-S 1.6 annealed each briefly and kept whichever of 510 or more local disturbances, swaps of unlike atoms among them, lowered it, and r²SCAN relaxed it to about zero stress. Such a glass can still settle further, and a deposited film can be more porous, less pure or crystalline.", "atoms_in_a_cell": {"C": 36, "W": 72}, "in_r²SCAN_without_spin": {"density_g_cm3": 16.52, "one_cell's_rough_bulk_modulus_GPa": 310, "states_at_the_Fermi_level_per_eV_and_atom": 0.44, "mean_Bader_charges_e": {"C": -1.6, "W": 0.8}}}, "over_the_hops": {"on_W_sites": {"substitution_energy_eV": {"count": 4, "mean": {"r²SCAN": 0.58, "PBEsol": 0.77, "RPBE": 0.65}, "r²SCAN's_range": [0.03, 1.17], "r²SCAN's_standard_error": 0.26, "methods'_agreement_beyond_0.05_eV": {"on_each_member's_sign": {"agree": 3, "disagree": 0, "too_close_to_tell": 1}, "on_each_pair's_order": {"agree": 6, "disagree": 0}}}, "binding_to_the_vacancy_eV": {"count": 2, "mean": {"r²SCAN": -0.43, "PBEsol": -0.52, "RPBE": -0.36}, "r²SCAN's_range": [-1.16, 0.31], "r²SCAN's_standard_error": 0.74, "methods'_agreement_beyond_0.05_eV": {"on_each_member's_sign": {"agree": 2, "disagree": 0}, "on_each_pair's_order": {"agree": 1, "disagree": 0}}}, "barrier_eV": {"count": 3, "mean": {"r²SCAN": 0.27, "PBEsol": 0.24, "RPBE": 0.24}, "r²SCAN's_range": [0.11, 0.58], "r²SCAN's_standard_error": 0.16, "methods'_agreement_beyond_0.05_eV": {"on_each_member's_sign": {"agree": 3, "disagree": 0}, "on_each_pair's_order": {"agree": 2, "disagree": 0, "too_close_to_tell": 1}}}, "activation_over_the_host's_own_atom_eV": {"count": 2, "mean": {"r²SCAN": 0.09, "PBEsol": 0.17, "RPBE": 0.01}, "r²SCAN's_range": [-0.55, 0.72], "r²SCAN's_standard_error": 0.64, "methods'_agreement_beyond_0.05_eV": {"on_each_member's_sign": {"agree": 2, "disagree": 0}, "on_each_pair's_order": {"agree": 1, "disagree": 0}}}}}, "hops": [{"hop": 1, "cell": 2, "between_sites_of": "W", "no_binding": "The guest's places with and without the vacancy are 1.7 Å apart, so the difference between two sites might count as binding.", "doubts": ["At the start, the guest lies over 1 Å from its place in the hop of the host's own atom.", "Some of these results are doubtful; see the notes after them."], "barrier_eV": {"r²SCAN": 0.12, "PBEsol": 0.14, "RPBE": 0.1}, "end_over_start_eV": {"r²SCAN": 0.11, "PBEsol": 0.14, "RPBE": 0.09}, "substitution_energy_eV": {"r²SCAN": 1.17, "PBEsol": 1.41, "RPBE": 1.23}, "barrier_of_the_host's_own_atom_eV": {"r²SCAN": 1.32, "PBEsol": 1.24, "RPBE": 1.26}, "vacancy's_formation_energy_with_no_guest_eV": {"r²SCAN": 1.78, "PBEsol": 2.27, "RPBE": 1.76}, "log10_of_the_hop's_rate_per_s": {"100 °C": {"r²SCAN": 11.3, "PBEsol": 10.9, "RPBE": 11.5, "spread": 0.6}, "400 °C": {"r²SCAN": 12.3, "PBEsol": 12.1, "RPBE": 12.4, "spread": 0.3}}, "in_r²SCAN": {"with_no_vacancy": {"distance_from_the_site_Å": 0.2, "neighbours": {"C": {"count": 3, "shortest_Å": 1.96, "mean_Å": 2.13}, "W": {"count": 10, "shortest_Å": 2.75, "mean_Å": 2.93}}, "charge_e": 0.45, "volume_Å³": 10.7, "moment_μB": 0.0}, "at_the_start": {"neighbours": {"C": {"count": 2, "shortest_Å": 2.05, "mean_Å": 2.05}, "W": {"count": 7, "shortest_Å": 2.8, "mean_Å": 2.99}}, "charge_e": 0.43, "volume_Å³": 13.0, "moment_μB": 0.0, "atoms_near": "C -0.40 1.50 -1.34; C -0.31 -1.97 -0.53; C 0.41 1.16 2.33; W -0.65 -2.28 1.49; W -2.33 -1.57 -0.67; W 1.54 2.18 -1.15; W 1.32 -0.87 2.47; W 2.33 1.43 1.34; W -2.26 0.76 -1.91; W 1.51 -2.90 -0.37; C 3.14 -0.46 1.35; C -1.69 2.76 1.22; C 2.66 -1.57 -1.70; W 0.36 3.28 1.23"}, "at_the_top": {"neighbours": {"C": {"count": 2, "shortest_Å": 2.22, "mean_Å": 2.22}, "W": {"count": 10, "shortest_Å": 2.81, "mean_Å": 3.09}}, "charge_e": 0.33, "volume_Å³": 12.9, "moment_μB": 0.0, "atoms_near": "C 0.39 1.12 -1.87; C 1.21 0.73 1.72; C -0.89 2.37 0.71; C 0.47 -2.49 -1.06; W -1.51 -2.03 -1.21; W 0.16 -2.68 0.97; W -1.46 0.36 -2.44; W -2.44 -1.14 1.41; W -0.27 -0.70 3.02; W 2.13 -1.25 1.96; W 1.18 2.87 0.71; W -2.78 1.50 0.59; W -0.63 2.91 -1.28; W 2.34 1.77 -1.67; W -0.45 1.95 2.74; W 3.22 1.06 0.83; C -2.53 1.94 -1.59"}, "moving_most_across_the_top": "the guest", "at_the_end": {"neighbours": {"C": {"count": 3, "shortest_Å": 2.26, "mean_Å": 2.34}, "W": {"count": 10, "shortest_Å": 2.8, "mean_Å": 3.05}}, "charge_e": 0.28, "volume_Å³": 12.8, "moment_μB": 0.0}, "jump_Å": 1.22, "neighbours_left_behind": 4, "other_atoms_that_moved_over_1_Å": [], "band": [[0.0, 0.0], [0.1, 0.01], [0.2, 0.02], [0.4, 0.05], [0.5, 0.07], [0.6, 0.1], [0.7, 0.12], [0.8, 0.13], [1.0, 0.14], [1.0, 0.14], [1.2, 0.14]], "moved_with_spin": false, "rise_in_the_cell's_pressure_from_start_to_top_GPa": 0.12, "estimated_change_at_a_relaxed_volume_eV": {"barrier": 0.0}}, "notes_on_the_results": {"doubts": ["The end lies under 0.05 eV below the top, on the band or in the single points, so the guest may fall straight back."]}}, {"hop": 2, "cell": 2, "between_sites_of": "W", "barrier_eV": {"r²SCAN": 0.58, "PBEsol": 0.46, "RPBE": 0.55}, "end_over_start_eV": {"r²SCAN": -0.4, "PBEsol": -0.45, "RPBE": -0.37}, "substitution_energy_eV": {"r²SCAN": 0.03, "PBEsol": 0.19, "RPBE": 0.09}, "binding_to_the_vacancy_eV": {"r²SCAN": -1.16, "PBEsol": -1.2, "RPBE": -1.1}, "activation_over_the_host's_own_atom_eV": {"r²SCAN": 0.72, "PBEsol": 0.71, "RPBE": 0.68}, "barrier_of_the_host's_own_atom_eV": {"r²SCAN": 1.02, "PBEsol": 0.95, "RPBE": 0.97}, "vacancy's_formation_energy_with_no_guest_eV": {"r²SCAN": -0.14, "PBEsol": 0.26, "RPBE": -0.09}, "log10_of_the_hop's_rate_per_s": {"100 °C": {"r²SCAN": 5.0, "PBEsol": 6.6, "RPBE": 5.5, "spread": 1.6}, "400 °C": {"r²SCAN": 8.8, "PBEsol": 9.7, "RPBE": 9.0, "spread": 0.9}}, "in_r²SCAN": {"with_no_vacancy": {"distance_from_the_site_Å": 0.5, "neighbours": {"C": {"count": 1, "shortest_Å": 2.31, "mean_Å": 2.31}, "W": {"count": 9, "shortest_Å": 2.5, "mean_Å": 2.67}}, "charge_e": -0.33, "volume_Å³": 11.5, "moment_μB": 0.0}, "at_the_start": {"neighbours": {"C": {"count": 2, "shortest_Å": 2.2, "mean_Å": 2.25}, "W": {"count": 9, "shortest_Å": 2.56, "mean_Å": 2.78}}, "charge_e": -0.07, "volume_Å³": 11.6, "moment_μB": 0.0, "atoms_near": "C 2.19 0.03 0.14; C -1.91 -1.21 -0.49; W 1.69 0.39 -1.89; W 1.17 -0.82 2.16; W -0.45 2.35 -1.11; W -1.04 1.57 1.92; W -2.63 0.66 -0.45; C -0.20 -2.36 1.46; W -1.95 -1.21 1.59; W -1.10 -0.74 -2.48; C 0.81 -1.50 -2.25; W 1.85 2.16 0.58; C 0.00 3.07 0.96; W -1.03 -3.09 -0.41; C -3.00 0.73 1.70"}, "at_the_top": {"neighbours": {"C": {"count": 3, "shortest_Å": 2.06, "mean_Å": 2.09}, "W": {"count": 5, "shortest_Å": 2.53, "mean_Å": 2.7}}, "charge_e": 0.4, "volume_Å³": 10.9, "moment_μB": 0.0, "atoms_near": "C 0.34 -0.48 -1.97; C 1.74 1.06 0.39; C -0.61 -1.27 1.59; W 0.62 0.35 2.43; W 1.25 1.45 -1.66; C -2.51 -0.24 -0.29; W -1.55 -2.13 -0.18; W -1.60 0.28 -2.22; W -2.44 -0.21 1.78; W 0.85 -2.82 1.81; W -0.91 3.30 -0.83; W -3.09 1.69 -0.21; W 2.24 -1.37 -2.38; W 1.39 3.17 0.82"}, "moving_most_across_the_top": "the guest", "at_the_end": {"neighbours": {"C": {"count": 2, "shortest_Å": 2.08, "mean_Å": 2.13}, "W": {"count": 8, "shortest_Å": 2.65, "mean_Å": 2.8}}, "charge_e": 0.03, "volume_Å³": 12.1, "moment_μB": 0.0}, "jump_Å": 2.62, "neighbours_left_behind": 7, "other_atoms_that_moved_over_1_Å": [], "band": [[0.0, 0.0], [0.2, 0.07], [0.6, 0.34], [0.8, 0.52], [1.1, 0.59], [1.5, 0.49], [1.9, 0.14], [2.3, -0.23], [2.6, -0.39]], "moved_with_spin": false, "rise_in_the_cell's_pressure_from_start_to_top_GPa": -0.2, "estimated_change_at_a_relaxed_volume_eV": {"barrier": -0.01}}}, {"hop": 3, "cell": 3, "between_sites_of": "W", "barrier_eV": {"r²SCAN": 0.11, "PBEsol": 0.13, "RPBE": 0.07}, "end_over_start_eV": {"r²SCAN": -0.31, "PBEsol": -0.27, "RPBE": -0.27}, "substitution_energy_eV": {"r²SCAN": 0.28, "PBEsol": 0.4, "RPBE": 0.34}, "binding_to_the_vacancy_eV": {"r²SCAN": 0.31, "PBEsol": 0.16, "RPBE": 0.37}, "activation_over_the_host's_own_atom_eV": {"r²SCAN": -0.55, "PBEsol": -0.37, "RPBE": -0.66}, "barrier_of_the_host's_own_atom_eV": {"r²SCAN": 0.36, "PBEsol": 0.34, "RPBE": 0.36}, "vacancy's_formation_energy_with_no_guest_eV": {"r²SCAN": 1.84, "PBEsol": 2.07, "RPBE": 1.82}, "log10_of_the_hop's_rate_per_s": {"100 °C": {"r²SCAN": 11.4, "PBEsol": 11.2, "RPBE": 11.9, "spread": 0.7}, "400 °C": {"r²SCAN": 12.3, "PBEsol": 12.2, "RPBE": 12.6, "spread": 0.4}}, "in_r²SCAN": {"with_no_vacancy": {"distance_from_the_site_Å": 0.1, "neighbours": {"C": {"count": 2, "shortest_Å": 2.06, "mean_Å": 2.08}, "W": {"count": 9, "shortest_Å": 2.52, "mean_Å": 2.89}}, "charge_e": 0.07, "volume_Å³": 12.1, "moment_μB": 0.0}, "at_the_start": {"neighbours": {"C": {"count": 2, "shortest_Å": 2.1, "mean_Å": 2.14}, "W": {"count": 9, "shortest_Å": 2.69, "mean_Å": 3.04}}, "charge_e": 0.26, "volume_Å³": 14.0, "moment_μB": 0.0, "atoms_near": "C -0.53 -0.02 -2.03; C 1.16 -1.76 0.52; W -1.72 -1.58 -1.34; W 1.74 -0.33 2.08; W 2.51 -0.99 -0.86; W 2.31 1.70 0.06; W -0.55 -2.67 1.28; C 1.56 1.74 1.98; W 0.95 1.31 -2.81; W -2.63 -1.06 1.68; W -1.79 1.73 -2.19; W 0.52 -1.59 -2.93; C -3.31 -0.65 -0.24; C -0.70 -3.33 -0.74; C 2.86 0.97 -1.86"}, "at_the_top": {"neighbours": {"C": {"count": 1, "shortest_Å": 2.22, "mean_Å": 2.22}, "W": {"count": 8, "shortest_Å": 2.65, "mean_Å": 3.01}}, "charge_e": 0.22, "volume_Å³": 14.3, "moment_μB": 0.0, "atoms_near": "C -0.10 -1.09 -1.93; W -1.39 0.60 -2.18; C -1.78 1.62 1.32; W 2.72 0.63 0.14; W 1.14 2.42 -0.83; C 1.95 0.66 2.06; W 1.36 0.25 -2.73; W -1.67 2.58 -0.50; W -1.27 -2.62 -1.18; W -3.20 0.25 0.44; W 2.10 -1.41 2.11; C 1.56 -2.88 0.63; C -2.93 -1.76 -0.15; W -2.24 -2.16 1.77"}, "moving_most_across_the_top": "the guest", "at_the_end": {"neighbours": {"C": {"count": 2, "shortest_Å": 2.04, "mean_Å": 2.04}, "W": {"count": 9, "shortest_Å": 2.77, "mean_Å": 3.0}}, "charge_e": 0.3, "volume_Å³": 13.8, "moment_μB": 0.0}, "jump_Å": 2.23, "neighbours_left_behind": 9, "other_atoms_that_moved_over_1_Å": [], "band": [[0.0, 0.0], [0.6, 0.07], [1.2, 0.1], [1.5, 0.03], [1.9, -0.13], [2.1, -0.28], [2.2, -0.3]], "other_bands'_tops_eV": ["0.17"], "moved_with_spin": false, "rise_in_the_cell's_pressure_from_start_to_top_GPa": -0.13, "estimated_change_at_a_relaxed_volume_eV": {"barrier": -0.01}}}, {"hop": 4, "cell": 3, "between_sites_of": "W", "no_barrier": "From both sites the guest relaxed to within 1 Å of one place, so it makes no hop between them.", "no_binding": "The guest's places with and without the vacancy are 2.2 Å apart, so the difference between two sites would count as binding.", "doubts": ["At the start, the guest lies over 1 Å from its place in the hop of the host's own atom."], "substitution_energy_eV": {"r²SCAN": 0.84, "PBEsol": 1.07, "RPBE": 0.93}, "barrier_of_the_host's_own_atom_eV": {"r²SCAN": 0.66, "PBEsol": 0.6, "RPBE": 0.65}, "vacancy's_formation_energy_with_no_guest_eV": {"r²SCAN": 0.94, "PBEsol": 1.28, "RPBE": 0.91}, "in_r²SCAN": {"with_no_vacancy": {"distance_from_the_site_Å": 0.2, "neighbours": {"C": {"count": 3, "shortest_Å": 2.08, "mean_Å": 2.15}, "W": {"count": 8, "shortest_Å": 2.59, "mean_Å": 2.82}}, "charge_e": 0.28, "volume_Å³": 10.8, "moment_μB": 0.0}, "at_the_start": {"neighbours": {"C": {"count": 2, "shortest_Å": 1.95, "mean_Å": 1.98}, "W": {"count": 8, "shortest_Å": 2.66, "mean_Å": 2.9}}, "charge_e": 0.21, "volume_Å³": 12.3, "moment_μB": 0.0, "atoms_near": "C 0.67 -1.47 1.09; C -1.14 0.30 -1.63; W 1.62 2.05 0.47; W -2.28 -1.26 -0.77; C 2.13 1.22 -1.35; W 1.00 -0.11 2.63; W -1.06 2.00 1.69; W 0.32 1.67 -2.38; W 0.76 -2.82 -0.50; W -0.32 -1.30 -2.72; W -1.17 -2.40 1.84; C -1.35 -3.01 -0.20; C 0.92 2.02 2.47; W -2.43 1.99 -1.67"}}}], "run_times": ["r²SCAN relaxations and elastic bands in our DFT code, for a hop into a vacancy, 8 runs (107 atoms): 16 to 54 s each on one H200.", "searches for lower electronic states, and single points in r²SCAN, PBEsol and RPBE, in our DFT code, 15 runs (107 to 108 atoms): 27 to 101 s each on one H200.", "a search for paths on the learned potential PET-MAD-S 1.6, 4 runs (107 atoms): 59 to 400 s each on 4 vCPUs (AMD EPYC).", "r²SCAN relaxations in our DFT code, of a guest on the host's site, 4 runs (108 atoms): 90 to 161 s each on 8 vCPUs (AMD EPYC).", "r²SCAN relaxation of an element's crystal in our DFT code, 2 runs (1 atoms): 9 s each on 8 vCPUs (AMD EPYC).", "PBEsol relaxation of an element's crystal in our DFT code, 2 runs (1 atoms): 7 s each on 8 vCPUs (AMD EPYC).", "RPBE relaxation of an element's crystal in our DFT code, 2 runs (1 atoms): 8 s each on 8 vCPUs (AMD EPYC)."]}